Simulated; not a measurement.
{"formula": "Cu3Mg(OH)6Cl2", "space_group": "P-3m1", "property": "relaxed structure and ground state", "method": {"name": "MS2", "program": "VASP 6.6.1", "in_general": "The crystal is relaxed with density functional theory in VASP, a plane-wave PAW code, using MS2, a meta-GGA functional, with spin. DFT starts from a learned potential's guess (PET-MAD or PET-OMat) where that lies near the starting structure, and from the starting structure too where the guess goes far. A few collinear magnetic orders are tried wherever a moment survives, and the relaxation keeps the starting symmetry unless such an order lowers it. All this is at 0 K, for perfectly ordered crystals, without zero-point energy, spin–orbit coupling, a Hubbard U or long-range dispersion forces. VASP gives the energies, forces and stresses, and our own optimiser moves the atoms and the cell, with the stress corrected for the finite cutoff. In our tests, runs on one structure settled in states up to 0.17 eV per atom apart, and volumes were up to 8% too small."}, "caution": "Some of these results are doubtful; see the notes after them.", "structure": {"cell": {"a": 6.231, "c": 5.796}, "sites": [["Cu", "3e", 0.5, 0, 0], ["Mg", "1a", 0, 0, 0], ["O", "6i", 0.1752, 0.8248, 0.1553], ["H", "6i", 0.1994, 0.8006, 0.3169], ["Cl", "2d", "1/3", "2/3", 0.6266]], "relaxed_in": "MS2", "starting_structure": "a measured one from the Crystallography Open Database", "before_relaxation": {"space_group": "P-3m1", "cell": {"a": 6.273, "c": 5.747}, "sites": [["Cu", "3e", 0.5, 0, 0], ["Mg", "1a", 0, 0, 0], ["O", "6i", 0.1759, 0.8241, 0.1558], ["H", "6i", 0.203, 0.797, 0.283], ["Cl", "2d", "1/3", "2/3", 0.6364]]}}, "values": {"volume_Å3_per_atom": 10.83, "density_g_per_cm3": 3.3, "formation_energy_eV_per_atom": -1.102, "band_gap_eV": 1.63, "least_direct_gap_eV": 1.84, "magnetic_order": "ferromagnetic", "net_spin_moment_μB_per_formula_unit": 3.0, "largest_atomic_spin_moment_μB": 0.72}, "measured": ["Measured at 293 K: a = 6.273 Å and c = 5.747 Å (Malcherek and Schlüter, Acta Crystallographica B, 2007; COD 2102738). The relaxed volume is 0.5% smaller. In the measured cell, the relaxed fractional coordinates put every atom but H within 0.06 Å of its measured place, and every H within 0.20 Å. A measured place of H is often rough, above all where it was found with X-rays, which hardly see H and put it too near the atom that it is bonded to."], "notes_on_the_results": {"notes": ["Relaxed Cu₃Mg(OH)₆Cl₂: space group P-3m1, 18 atoms in the primitive cell, 10.83 Å³ per atom, 3.30 g/cm³", "Neighbours: Cu has 4 O at 1.97 Å and 2 Cl at 2.81 Å [CuO₄Cl₂ octahedron, uneven bonds, angles 83 to 97°]. Mg has 6 O at 2.09 Å [MgO₆ octahedron, angles 77 to 103°]. O has 1 H at 0.97 Å, 2 Cu at 1.97 Å and 1 Mg at 2.09 Å. H has 1 O at 0.97 Å, and faces 1 Cl at 2.30 Å (O–H···Cl 157°). Cl has 3 H at 2.30 Å on other atoms and 3 Cu at 2.81 Å. The shortest Cu–Cu distance is 3.12 Å and Cu–Mg 3.12 Å.", "The strongest bonds, judged by their lengths, form layers, and the shortest contact between those is H–Cl at 2.30 Å. Between atoms other than H it is O–Cl at 3.22 Å.", "DFT ends in this structure both from the starting structure and from a learned potential's guess.", "Formation energy: −1.102 eV per atom, from fcc Cu (space group Fm-3m), hcp Mg (space group P6_3/mmc), O₂ molecules, H₂ molecules and Cl₂ molecules.", "Magnetism: undecided, since the lowest states are too close to rank with confidence. One has opposed spins and no net moment, and the results here are for another, which is ferromagnetic, with a net moment of 3.00 μB per formula unit (μ₀M = 0.179 T). The moments within atomic spheres, whose radii are about 0.4 of each atom's shortest bond and so grow with it, are Cu 0.72, O 0.06 μB.", "No state is clearly lower than this one, of those found from eight collinear starts. On the structure relaxed from parallel spins, rougher runs with fewer k-points give the states these energies in meV per Cu, by the share of Cu–Cu pairs that are opposed: 1/3 at 3.12 Å, 2/3 at 5.40 Å and none at 5.80 Å, −0.2; parallel, 0; 2/3 at 3.12 Å, 1/3 at 5.40 Å and none at 5.80 Å, +0.3; 2/3 at 3.12 Å, 1/3 at 5.40 Å and all at 5.80 Å, +0.6. With each relaxed and with the full k-points, the best other state lies 0.5 meV per Cu lower. That is within these runs' error, and here parallel spins are shown. The gap depends on the order: in MS2 and on the same k-points, the other state, with opposed spins and no net moment, has a gap that is 0.26 eV wider. In the rougher runs, an opposed order at +0.6 meV per Cu has a gap in MS2 that is 0.31 eV wider than parallel spins'. The list leaves out further states, from +2.0 up.", "Band gap (MS2): 1.63 eV, from the top of the valence bands at Γ in the majority spin to the bottom of the conduction bands at M in the other. The least direct gap within one spin is 1.84 eV, at M."]}, "run_times": {"this_calculation": ["VASP, MS2 single point, 9 runs (light settings): from 2.3 min (18 atoms, 3×3×3 k-mesh) to 8.1 min (36 atoms, 18 k-points, spin-polarised) on 4 vCPUs (AMD EPYC), summing to 37 min.", "VASP, MS2 single point, 4 runs (36 atoms, spin-polarised, light settings): from 4.0 min (18 k-points) to 6.7 min (24 k-points) on 16 vCPUs, summing to 23 min.", "The learned potential PET-OMat, finite-difference Hessian to precondition DFT's relaxation, 6 runs: from 8 s (18 atoms) to 19 s (36 atoms) on 4 vCPUs (AMD EPYC), summing to 78 s.", "VASP, MS2 relaxation, 4 runs (18 atoms, spin-polarised): from 10 min (5×5×5 k-mesh, 3 steps) to 27 min (18 k-points, 13 steps) on 16 vCPUs (AMD EPYC), summing to 62 min.", "VASP, MS2 relaxation, 2 runs (spin-polarised, 3 steps): 15 min (18 atoms, 144 k-points) and 38 min (36 atoms, 72 k-points) on 32 vCPUs (AMD EPYC).", "VASP, MS2 single point with band energies (18 atoms, 144 k-points, bands at 67 k-points, spin-polarised): 8.8 min on 16 vCPUs (AMD EPYC).", "Together these used 56 vCPU-hours."]}}